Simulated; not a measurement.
{"formula": "MgMnCo2C", "space_group": "P4/mmm", "property": "optical response and colour of a metal", "method": {"name": "r²SCAN", "program": "dft", "known_error": "In our tests on 21 metals, its reflectance near 633 nm missed the measured one by 4 percentage points in the median, but by 19 to 28 in copper, TiN and AuAl₂, and in an earlier test by 38 in VN."}, "notes": ["The spectrum is that of independent particles, without local fields or spin–orbit coupling. The free electrons' damping isn't calculated, but taken as 0.1 eV. The transitions between bands are smeared by 0.1 eV, and their lifetimes, which would smooth peaks and dips, are left out.", "A reflectance is a flat surface's at normal incidence, and the colour is that of its mirror reflection in daylight. They and ε are means over polarisations. The film is free-standing and has that mean ε, and the sunlight is AM1.5G. The sphere is far smaller than the wavelength, and a value for a range is a mean over photon energy.", "These are the figures of the magnetic order that is given, and can change much with that order. The plasma energy and colour can be far off if the moments are false. Its magnetic order, with its orbitals, has less symmetry than the structure, and so adds to any difference between polarisations. Domains, or warmth, would average that part out.", "The lowest plasmon is taken as the first energy at which ε₁ rises through zero with an ε₂ under 2, or under 5 if that zero is sharp. The strongest peak of energy loss can lie far higher. Over 8 eV ε₁ often grazes zero, so the plasmon can be many eV wide, and another zero could have counted. Its energy hasn't been tested against measurement.", "The remaining notes are on the crystal's structure and ground state.", "r²SCAN puts the magnetic metals Cr, Fe and Co too low in energy beside many of their compounds, so one that has been made can seem unstable, most of all where that element is among its competing phases.", "r²SCAN can give a metal moments that are too large, or that the real one lacks, and can choose the wrong order."], "caution": "The crystal's structure or ground state is in some doubt; see the notes after the results.", "values": {"unscreened_plasma_energy_of_free_electrons_eV": 2.67, "polarisation_of_plasmon_and_onset": "across c", "lowest_plasmon_eV": 16.05, "interband_onset_eV": null, "reflectance_percent": {"450 nm": 42, "550 nm": 47, "633 nm": 49, "650 nm": 48}, "permittivity_at_633_nm": {"ε1": 5.3, "ε2": 19}, "interband_ε2": {"0.5 eV": 30, "0.75 eV": 27, "1 eV": 21, "1.25 eV": 22, "1.5 eV": 18, "2 eV": 19, "3 eV": 12, "5 eV": 7.4}, "colour_CIELAB": {"L*": 74, "a*": 1, "b*": 4, "C*": 4}, "sunlight_absorbed_by_an_opaque_piece_percent": 50, "daylight_through_a_10_nm_film_percent": 28, "width_of_hyperbolic_range_eV": null, "absorption_of_a_small_sphere_in_water_um2_per_um3": {"400 to 700 nm": 16, "700 to 1350 nm": 6.1}, "mean_interband_ε2_from_800_to_2500_nm": 23}, "structure": {"cell": {"a": 3.861, "c": 3.918}, "sites": [["Mg", "1a", 0, 0, 0], ["Mn", "1c", 0.5, 0.5, 0], ["Co", "2e", 0, 0.5, 0.5], ["C", "1d", 0.5, 0.5, 0.5]], "relaxed_in": "r²SCAN", "starting_structure": "a calculated one from the Alexandria database"}, "ground_state": {"method": "r²SCAN", "program": "dft", "energy_above_hull_meV_per_atom": 115, "magnetic_order": "antiferromagnetic"}, "notes_on_the_results": {"notes": ["The plasmon is given for light polarised across c, where the crystal conducts best. That polarisation's ε₁ first rises through zero at 0.61 eV, but with an ε₂ of 33 that is too damped to count as a plasmon. The lowest zero that is sharp, or has little loss, is the plasmon at 16.05 eV.", "For light polarised across c, the ε₂ of the transitions between bands is already over 1 at 0.3 eV, the lowest energy that is looked at, so no onset is given. A clear window, in which it stays under 1 just above the plasmon, is looked for only where the plasmon lies under 5 eV.", "At 633 nm, depending on the polarisation, the reflectance runs from 46 to 53%, a contrast of 6 points by the unrounded values.", "The absorption of a small sphere of it in water has no strong, clear peak between 0.5 and 5 eV, but rises to 52 μm² per μm³ by 5 eV. The sphere's plasmon needs ε₁ near −3.5 and a small ε₂.", "From 5.35 eV to 7.54 eV, ε₁ is negative for one polarisation and positive for another, and that is the widest of several such stretches. But to count as hyperbolic it has to be larger in size than ε₂ in both, and no such range is 0.05 eV wide. Within that stretch it comes nearest at 6.14 eV, where ε is −0.49 + 5.8i across c and 0.58 + 6.1i along c.", "The order of its spins splits polarisations that the structure makes alike, so its contrast between polarisations and any hyperbolic range may owe something to that order, and aren't given as values.", "The remaining notes are on the crystal's structure and ground state.", "In its magnetic order, a distortion strains the crystal by up to 1.6%, which is averaged out in the structure that is given."]}, "run_times": {"this_property": ["r²SCAN single point with independent-particle optics (10 atoms, 9×9×9 k-mesh, 133 bands, k·p interpolation between the k-points, spin-polarised): 96 s on 16 vCPUs (AMD EPYC)."]}}